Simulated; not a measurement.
{"formula": "Cs3BaMg2H9", "space_group": "P-3m1", "property": "effective masses", "method": {"name": "r²SCAN without spin–orbit coupling or phonons, as the bare bands' conductivity masses, averaged over each edge's carriers at 300 K", "program": "The DFT code and BoltzTraP2 26.3.1", "known_error": "In our tests against HSE06 with spin–orbit coupling, r²SCAN's mean masses were 8% off for the electrons of 12 semiconductors and 13% off for the holes of nine, which were mostly too light."}, "notes": ["A carrier's mass is the harmonic mean over directions.", "The distance to the next band is the least at one k-point, among the states within 0.1 eV of the edge.", "The remaining notes are on the crystal's structure and ground state.", "The gap in r²SCAN is typically 20 to 30% too narrow, by our tests."], "values": {"electron_mass_mₑ": 0.54, "electron_masses_by_direction_mₑ": {"in the ab plane": 0.55, "along c": 0.53}, "electron_density_of_states_mass_mₑ": 1.1, "effective_density_of_conduction_states_at_300_K_per_cm3": 2.9e+19, "conduction_bottom_at": "M", "distance_to_the_next_conduction_band_eV": 0.66, "hole_mass_mₑ": 1.0, "hole_masses_by_direction_mₑ": {"in the ab plane": 0.95, "along c": 1.2}, "hole_density_of_states_mass_mₑ": 4.0, "effective_density_of_valence_states_at_300_K_per_cm3": 2e+20, "valence_top_at": "M", "distance_to_the_next_valence_band_eV": 0.0}, "structure": {"cell": {"a": 6.323, "c": 7.86}, "sites": [["Cs", "1a", 0, 0, 0], ["Cs", "2d", "1/3", "2/3", 0.3165], ["Ba", "1b", 0, 0, 0.5], ["Mg", "2d", "1/3", "2/3", 0.8424], ["H", "3e", 0.5, 0, 0], ["H", "6i", 0.1865, 0.8135, 0.6994]], "relaxed_in": "r²SCAN", "starting_structure": "a calculated one from the Alexandria database"}, "ground_state": {"method": "r²SCAN", "program": "dft", "energy_above_hull_meV_per_atom": 64, "magnetic_order": "none"}, "run_times": {"this_property": ["r²SCAN single point with band energies (15 atoms, 36 k-points, bands at 31 k-points): 8 s on 4 vCPUs (Intel Xeon).", "r²SCAN single point with band energies, 4 runs (15 atoms, 36 k-points): from 7 s to 19 s (both of those: bands at 320 k-points) on 16 vCPUs, summing to 52 s.", "BoltzTraP2, band interpolation and Boltzmann transport (15 atoms, 5 bands, 458 irreducible k-points): 5 s on 4 vCPUs (AMD EPYC).", "Together these used 15 vCPU-minutes."]}}